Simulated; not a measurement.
{"material": "CuPd(110) on HfO₂(111) (baddeleyite structure)", "family": "metal films on oxides and halides", "design": {"metal": "CuPd(110)", "substrate": "HfO2(111)"}, "interface": "CuPd(110) on HfO₂(111) (baddeleyite structure)", "metal_structure": "caesium chloride", "model": "A clean film on a clean face, at 0 K. It is strained to a common cell with at least six of its atoms to a layer, and never to a smaller one or a multiple of that, even where the two lattices match, so it usually meets the face at many different sites. The work of adhesion is the work to part them, or twice the metal's surface energy if that is less. The contact angle follows from it by the Young–Dupré equation.", "method": "r²SCAN+rVV10 with PAW at 450 eV, in the DFT code. The learned potential PET-MAD searched for the face's reconstruction and the film's placing, and DFT relaxed the lowest that it found, with the ceramic's lower half held and the film's outer layers rigid. There is no dipole correction. Each material's crystal and surface energy, and an insulator's band edges, were calculated once beforehand, and aren't among this design's timed runs.", "check_against_measurements": {"summary": "The work of adhesion was compared with published wetting, mostly read at second hand (Harding 1970, Ogino 1973, Li 1992, Gladkikh 2015, and others). Nearly all is of liquid drops, whose works were divided by 0.78, the median ratio of the liquids' measured tensions to the calculated surface energies. On 46 pairs, changes were 0.73 J/m² off, against 0.84 for predicting none, but changes of substrate alone were no better than predicting none, and Fe, Co and Ni on silica came out about 1 J/m² too low. So the least change is supported only for a change of metal. A single contact angle, fitted to all pairs, does better, at 0.60. Pairs that reacted in the laboratory were left out, though some are allowed here, such as Ti on MgO. The angle was not scored, and the height and the barrier are unchecked. Three pairs that were found later, on Y₂O₃ and BaTiO₃, were missed by 0.4 to 0.6 J/m², and leave those figures nearly as they are. Only 16 of the listed crystals were compared, so the rest are unchecked, as are films of Sb, Bi and compounds.", "properties": {"work of adhesion": {"bar": "missed, with an error in a change of 0.73 J/m² where at most 0.45 was allowed, and 73% of signs right where 80% were needed", "least_change_taken_as_resolved": "0.8 J/m²"}}, "failed": {"a work of adhesion's change between two substrates": "an error in a change of 0.68 J/m², against a bar of 0.45 and 0.60 for predicting no change"}}, "warnings": ["The film is perfectly ordered, and none of its elements is let gather at a face. Its contact angle is only formal."], "work_of_adhesion_J_per_m2": 1.29, "work_to_part_J_per_m2": 1.29, "work_to_part_before_sides_relax_J_per_m2": 1.49, "work_to_part_by_PET_MAD_J_per_m2": 0.77, "given_back_as_sides_relax_J_per_m2": {"film": 0.04, "ceramic": 0.17}, "contact_angle_degrees": 110, "metal_surface_energy_J_per_m2": 1.95, "ceramic_surface_energy_mean_of_both_faces_J_per_m2": 1.7, "first_layer_above_highest_ceramic_atom_angstrom": 1.71, "first_layer_to_nearest_ceramic_atom": {"Cu–O": {"least_angstrom": 1.92, "mean_angstrom": 2.17, "film_atoms": 4, "film_atoms_near_the_least": 3, "near_means_within_angstrom": 0.35}, "Cu–Hf": {"least_angstrom": 3.14, "mean_angstrom": 3.23, "film_atoms": 4, "film_atoms_near_the_least": 4, "near_means_within_angstrom": 0.35}, "Pd–O": {"least_angstrom": 2.56, "mean_angstrom": 2.76, "film_atoms": 4, "film_atoms_near_the_least": 4, "near_means_within_angstrom": 0.35}, "Pd–Hf": {"least_angstrom": 2.83, "mean_angstrom": 3.02, "film_atoms": 4, "film_atoms_near_the_least": 3, "near_means_within_angstrom": 0.35}}, "in_the_top_angstrom_of_a_cell_of_the_bare_face": "4 O and 1 Hf", "area_angstrom2": 48.7, "film_principal_strains": [0.0413, -0.0602], "angle_as_laid_between_film_shortest_in_plane_bond_and_face_shortest_repeat_degrees": 19.7, "k_mesh": [4, 4, 1], "electron_barrier_with_HSE06_edges_eV": 2.23, "ceramic_HSE06_gap_on_its_mesh_eV": 5.71, "barrier_range_over_the_middle_atoms_eV": 0.98, "barrier_definition": "The bulk's HSE06 conduction edge, lined up on the electrostatic potential at the slab's middle atoms, less the slab's r²SCAN+rVV10 Fermi level. The range is the span of those atoms' line-ups. That span is between single sites of a thin, relaxed slab, and isn't the mean's error. In 173 test designs the innermost atoms alone moved the mean by at most about 0.25 eV.", "bulk_HSE06_and_r2SCAN_edges_seconds_on_16_CPUs": 60, "crystals": ["HfO₂ is indexed in P21/c, with a = 5.092 Å, b = 5.184 Å, c = 5.259 Å, β = 99.3°, as DFT relaxed it.", "CuPd is indexed in Pm-3m, with a = 2.966 Å, as DFT relaxed it. It started from the Crystallography Open Database's entry 9008813, which PET-MAD relaxed first."], "structure_relaxed_by_PET_MAD": {"cell_angstrom": [[7.267, 0.0, 0.0], [-3.101, 6.702, 0.0], [0.0, 0.0, 26.886]], "elements": ["O", "O", "O", "O", "Hf", "Hf", "Hf", "Hf", "O", "O", "O", "O", "O", "O", "O", "O", "Hf", "Hf", "Hf", "Hf", "O", "O", "O", "O", "O", "O", "O", "O", "Hf", "Hf", "Hf", "Hf", "O", "O", "O", "O", "Pd", "Pd", "Pd", "Pd", "Cu", "Cu", "Cu", "Cu", "Pd", "Pd", "Pd", "Pd", "Cu", "Cu", "Cu", "Cu", "Pd", "Pd", "Pd", "Pd", "Cu", "Cu", "Cu", "Cu", "Pd", "Pd", "Pd", "Pd", "Cu", "Cu", "Cu", "Cu"], "positions_angstrom": [[3.306, 3.54, 5.5], [-1.061, 2.864, 5.762], [1.013, 5.406, 5.832], [-2.454, 6.222, 6.024], [2.962, 5.24, 6.432], [-0.739, 4.831, 6.506], [4.325, 2.302, 6.684], [0.366, 1.568, 6.77], [5.73, 0.674, 7.08], [2.417, 1.566, 7.152], [4.611, 4.088, 7.614], [0.294, 3.426, 7.744], [-0.493, 5.786, 8.302], [2.439, 5.121, 8.471], [0.431, 0.906, 8.705], [4.34, 1.838, 8.887], [2.438, 0.87, 9.251], [5.83, 0.379, 9.336], [0.58, 4.411, 9.484], [3.999, 3.92, 9.607], [2.137, 2.956, 9.963], [-1.268, 3.859, 10.159], [0.88, 6.352, 10.357], [3.817, 5.713, 10.536], [6.12, 1.346, 11.144], [1.839, 0.75, 11.27], [4.021, 3.245, 11.704], [0.699, 4.099, 11.754], [-1.22, 3.186, 12.122], [2.151, 2.595, 12.158], [4.12, 6.654, 12.325], [0.343, 6.186, 12.369], [-1.504, 5.27, 12.67], [2.32, 6.018, 12.998], [0.284, 1.928, 13.095], [3.228, 1.242, 13.339], [4.626, 6.536, 15.188], [2.003, 8.33, 15.086], [4.092, 11.591, 15.086], [-0.582, 9.993, 15.104], [4.365, 9.062, 15.04], [1.764, 10.773, 15.118], [6.938, 7.454, 15.174], [-0.836, 12.49, 14.968], [5.637, 8.248, 17.204], [3.067, 9.898, 17.177], [0.987, 6.557, 17.172], [0.433, 11.62, 17.18], [3.293, 7.423, 17.176], [0.714, 9.091, 17.194], [2.819, 12.411, 17.218], [5.378, 10.761, 17.176], [4.598, 6.56, 19.289], [2.006, 8.235, 19.289], [4.089, 11.586, 19.289], [-0.586, 9.91, 19.289], [4.343, 9.073, 19.289], [1.751, 10.748, 19.289], [6.935, 7.397, 19.289], [-0.841, 12.424, 19.289], [5.639, 8.235, 21.386], [3.047, 9.91, 21.386], [0.964, 6.559, 21.386], [0.455, 11.586, 21.386], [3.302, 7.397, 21.386], [0.71, 9.073, 21.386], [2.793, 12.424, 21.386], [5.385, 10.748, 21.386]]}, "structure_relaxed_by_DFT": {"cell_angstrom": [[7.267, 0.0, 0.0], [-3.101, 6.702, 0.0], [0.0, 0.0, 26.886]], "elements": ["O", "O", "O", "O", "Hf", "Hf", "Hf", "Hf", "O", "O", "O", "O", "O", "O", "O", "O", "Hf", "Hf", "Hf", "Hf", "O", "O", "O", "O", "O", "O", "O", "O", "Hf", "Hf", "Hf", "Hf", "O", "O", "O", "O", "Pd", "Pd", "Pd", "Pd", "Cu", "Cu", "Cu", "Cu", "Pd", "Pd", "Pd", "Pd", "Cu", "Cu", "Cu", "Cu", "Pd", "Pd", "Pd", "Pd", "Cu", "Cu", "Cu", "Cu", "Pd", "Pd", "Pd", "Pd", "Cu", "Cu", "Cu", "Cu"], "positions_angstrom": [[3.306, 3.54, 5.5], [-1.061, 2.864, 5.762], [1.013, 5.406, 5.832], [-2.454, 6.222, 6.024], [2.962, 5.24, 6.432], [-0.739, 4.831, 6.506], [4.325, 2.302, 6.684], [0.366, 1.568, 6.77], [5.73, 0.674, 7.08], [2.417, 1.566, 7.152], [4.611, 4.088, 7.614], [0.294, 3.426, 7.744], [-0.493, 5.786, 8.302], [2.439, 5.121, 8.471], [0.431, 0.906, 8.705], [4.34, 1.838, 8.887], [2.438, 0.87, 9.251], [5.83, 0.379, 9.336], [0.58, 4.411, 9.484], [4.006, 3.915, 9.618], [2.129, 2.955, 9.947], [-1.27, 3.869, 10.143], [0.88, 6.355, 10.342], [3.802, 5.702, 10.527], [6.152, 1.359, 11.111], [1.842, 0.737, 11.25], [4.028, 3.194, 11.67], [0.692, 4.089, 11.732], [-1.221, 3.174, 12.133], [2.15, 2.591, 12.151], [4.118, 6.648, 12.32], [0.319, 6.164, 12.353], [-1.536, 5.247, 12.625], [2.298, 6.046, 12.929], [0.294, 1.917, 13.074], [3.204, 1.217, 13.305], [4.654, 6.578, 15.1], [2.007, 8.379, 14.947], [4.101, 11.624, 15.016], [-0.579, 10.026, 14.99], [4.361, 9.099, 15.002], [1.764, 10.823, 15.02], [6.956, 7.493, 15.13], [-0.808, 12.518, 14.905], [5.64, 8.276, 17.129], [3.06, 9.925, 17.077], [0.997, 6.576, 17.085], [0.436, 11.643, 17.077], [3.293, 7.45, 17.072], [0.72, 9.116, 17.09], [2.817, 12.437, 17.138], [5.385, 10.777, 17.087], [4.597, 6.577, 19.187], [2.005, 8.253, 19.187], [4.088, 11.604, 19.187], [-0.587, 9.928, 19.187], [4.342, 9.09, 19.187], [1.75, 10.766, 19.187], [6.934, 7.415, 19.187], [-0.842, 12.441, 19.187], [5.638, 8.253, 21.284], [3.046, 9.928, 21.284], [0.964, 6.577, 21.284], [0.454, 11.604, 21.284], [3.301, 7.415, 21.285], [0.709, 9.09, 21.285], [2.792, 12.441, 21.285], [5.384, 10.766, 21.285]]}, "run_times": ["search of a film's placings with PET-MAD (68 atoms): 74 s on 16 vCPUs (AMD EPYC).", "r²SCAN+rVV10 relaxation of a slab, 5 runs (32 to 68 atoms): 48 to 171 s each on 16 vCPUs (AMD EPYC).", "r²SCAN+rVV10 levels of a slab (68 atoms): 83 s on 16 vCPUs (AMD EPYC)."]}